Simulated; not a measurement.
{"formula": "K2CaCl4", "space_group": "Pbam", "property": "orbital make-up of the electronic states", "method": {"name": "r²SCAN+rVV10, with Löwdin's projections of the states", "program": "our DFT code", "known_error": "In our tests on 61 crystals, our DFT code and VASP agreed within 0.05 eV on a centre and 1 point on a share nine times in ten, but another choice of orbitals often changes a share by 10 to 60% of itself, and typically moves a centre by 0.1 eV, or by 0.3 for an early metal's d and 0.7 for a metal's p."}, "notes": ["Our DFT code projects the states on free atoms' orbitals, made orthogonal by Löwdin's method, and our own script averages over energy, so counts and shares are approximate.", "A shell's centre is the mean energy of the middle 80% of its filled states, over all its element's atoms, and its marks are the means around their 10% and 90% points. Its count includes its share of the bonds, so a formally empty shell has one too.", "Energies are from the valence-band top, and states are counted down to −17 eV. A shell may have gaps between its marks, so its centre is a mean and needn't be a level. Weight in a distant band can pull a mark far out, and the centre too.", "The shares of the highest filled and the lowest empty state are means over any states that are degenerate with them. Those within 0.3 eV can differ, since a flatter band nearby can outweigh that state.", "The empty d shell of Ca is projected on for the shares, and not for the counts.", "The d shell of Ca is wide enough to take in part of the neighbours' states, so its weight in the filled states can be too high.", "The remaining notes are on the crystal's structure and ground state.", "The gap of a halide in r²SCAN+rVV10 is typically 25 to 35% too narrow, by our tests."], "caution": "Some of these results are doubtful; see the notes after them.", "values": {"filled_shells": {"K 3p": {"electrons_per_atom": 6.0, "centre_eV": -10.9, "lower_mark_eV": -11.0, "upper_mark_eV": -10.8}, "Cl 3p": {"electrons_per_atom": 5.8, "centre_eV": -0.84, "lower_mark_eV": -1.6, "upper_mark_eV": -0.3}}, "shares_within_0.3_eV_of_the_valence_band_top_percent": {"Cl 3p": 99, "the rest": 1}, "shares_within_0.3_eV_of_the_conduction_band_bottom_percent": {"Ca 3d": 16, "Cl 3p": 2, "the rest": 81}, "shares_of_the_highest_filled_state_percent": {"Cl 3p": 99, "the rest": 1}, "shares_of_the_lowest_empty_state_percent": {"Ca 3d": 12, "the rest": 88}}, "structure": {"cell": {"a": 7.654, "b": 12.457, "c": 4.239}, "sites": [["K", "4g", 0.0794, 0.3196, 0], ["Ca", "2b", 0, 0, 0.5], ["Cl", "4g", 0.2232, 0.0499, 0], ["Cl", "4h", 0.1333, 0.8009, 0.5]], "relaxed_in": "r²SCAN+rVV10", "starting_structure": "a calculated one, made by putting other elements into a structure from the Materials Project or the Crystallography Open Database and relaxing it with the learned potential PET-OMat"}, "ground_state": {"method": "r²SCAN+rVV10", "program": "our DFT code", "energy_above_hull_meV_per_atom": 1, "magnetic_order": "none"}, "notes_on_the_results": {"notes": ["The highest energy at which K 3p holds most of the states is −10.65 eV, and the next band begins 8.65 eV above that.", "The rest of the states lies in shells that aren't named, such as most elements' outer s, or in no orbital, as between the atoms. At the conduction-band bottom it is so large that the named shells are a poor description. Most metals' empty p shells aren't projected on, so their neighbours' counts and shares take in part of that weight."]}, "run_times": {"this_property": ["Our DFT code, r²SCAN+rVV10 single point with density of states, 2 runs (14 atoms, 72 k-points, 520-point k-mesh for the density of states): 28 to 33 s each on 16 vCPUs.", "Of these, the runs added for the analysis of the shells (methods run: r²SCAN+rVV10) used 7.5 vCPU-minutes.", "Of these, the runs added for the analysis of the band edges (methods run: r²SCAN+rVV10) used 8.8 vCPU-minutes.", "A calculation may also rest on runs that weren't added for it."]}}